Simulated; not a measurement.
{"formula": "KLi2AsSe4", "space_group": "I-42m", "property": "point defect", "of": {"defect": "As vacancy"}, "method": {"name": "r²SCAN+rVV10 supercell at one k-point, searched from several starting structures in PBEsol, corrected for its size, and set against HSE06's band edges", "program": "VASP 6.6.1, with our DFT code for the band edges and the permittivity, and pydefect 0.10.1 for the correction"}, "notes": ["Charges from +3 to −5 were calculated, in a supercell of 48 atoms whose images lie 10.9 Å apart. There, at one mean-value k-point, away from Γ, VASP relaxed 43 defect structures with PBEsol, and then, with r²SCAN+rVV10, the best at each charge that the defect held. A relaxation stops, often at its first step in the second functional, once it is predicted to gain under 4 meV more in the first or 8 meV in the second, and that gain is counted. One that runs out of steps may have up to 50 meV left. The size correction (after Kumagai and Oba) uses a static permittivity of 7.4 to 8.5 by axis.", "The remaining notes are on the crystal's structure and ground state.", "The gap in r²SCAN+rVV10 is typically 20 to 30% too narrow, by our tests."], "caution": "Some of these results are doubtful; see the notes after them.", "values": {"stable_charges": null, "transition_levels": null, "formation_energy_with_fermi_level_at_valence_band_top_eV": null, "formation_energy_with_fermi_level_in_mid_gap_eV": null}, "structure": {"cell": {"a": 6.912, "c": 8.443}, "sites": [["K", "2a", 0, 0, 0], ["Li", "4d", 0, 0.5, 0.25], ["As", "2b", 0, 0, 0.5], ["Se", "8i", 0.1954, 0.1954, 0.343]], "relaxed_in": "r²SCAN+rVV10", "starting_structure": "a calculated one from the Alexandria database"}, "ground_state": {"method": "r²SCAN+rVV10", "program": "our DFT code", "energy_above_hull_meV_per_atom": 0, "magnetic_order": "none"}, "notes_on_the_results": {"notes": ["The band edges are HSE06's, by our DFT code, 1.8 eV apart. Aligned by the mean electrostatic potential, HSE06's valence-band top lies 0.33 eV below r²SCAN+rVV10's, and its conduction-band bottom 0.31 eV above r²SCAN+rVV10's, whose gap is 1.16 eV with the supercell's settings. Unless it is said below, a deep level stays put while those edges move, so its depth changes by that edge's shift.", "The defect's levels aren't settled, since at a charge of +3, −3, −4 and −5 the whole cell rearranged. Started from the same rearrangement, the perfect supercell gains nothing that matters in PBEsol, so the rearrangement is the defect's own, and reaches too far for this cell.", "The study goes on without counting those runs of the defect, so none of the numbers below is settled. That leaves no calculated state at a charge of −4 and −5, though one there may be stable. It may lie far lower, so any formation energy below may be far too high, and any charge beyond those that were calculated is a guess. As the Fermi level rises through the gap, the defect's charge goes from +1 to −1. (+1/−1) lies 1.67 eV above the valence-band top and 0.12 eV below the conduction-band bottom. It takes more than one electron at once, but there the charge 0 lies 0.00 eV higher by a hydrogen-like estimate, so near that a negative U isn't shown.", "At a charge of −1, one Se atom nearby moves 2.0 Å, and then has 2 Se at 2.36 Å. At a charge of +1, one Se atom nearby moves 2.1 Å, into the empty site, and then has 3 Se at 2.36 Å.", "Formation energy, not settled: 1.00 eV with the Fermi level in mid-gap (0.11 eV at the valence-band top and 1.65 eV at the conduction-band bottom), under the conditions of growth that favour the defect most, with a chemical potential, counted from the element at 0 K, of −0.52 eV for As, in equilibrium with elemental Se, solid Li₂Se from the Materials Project and solid K₂Se₅ from Alexandria. Under the conditions that favour it least, it costs 0.21 eV more.", "At a charge of +3, −3, −4 and −5 at least one starting structure didn't settle, or rearranged the whole cell, and is left out. At a charge of −3 or above, the vacancy's holes can bond the anions around it in many ways. So further starting structures brought those anions together, or moved one towards the empty site. The most promising new structures, if any, were also relaxed in r²SCAN+rVV10, and count where it finds them clearly lower. A still lower one isn't ruled out.", "These further numbers aren't settled. States at a charge of +3, −3, −4 and −5 aren't counted, since the whole cell rearranged. If they are counted, then by r²SCAN+rVV10's own states, at +3, +2, +1, 0, −1, −2, −3, −4 and −5, the uncounted state at a charge of +3 misses being stable by 0.92 eV, the uncounted state at a charge of −3 misses being stable by 1.18 eV, the uncounted state at a charge of −4 misses being stable by 1.36 eV and the uncounted state at a charge of −5 misses being stable by 1.84 eV.", "At a charge of +1 it has in effect become Se on As's site beside a vacancy of Se. No barrier to that change was calculated, so a plain vacancy may persist, with other levels. Only the nearest neighbours are listed, so longer bonds may be left out."], "on_the_method": {"known_error": "This sort of defect wasn't checked systematically, but donors' levels deeper than 0.1 eV were 0.4 eV from measured ones on average, and anion vacancies' 0.6 eV; formation energies were 0.5 eV off for Schottky and Frenkel pairs, nearly all in halides, and a like calculation of neutral oxygen vacancies was 0.8 eV off."}}, "run_times": {"this_property": ["Our DFT code, r²SCAN single point, 2 runs (8 atoms): 10 s (75 k-points) and 16 s (192 k-points) on 4 vCPUs (Intel Xeon).", "Our DFT code, r²SCAN single point with band energies, 3 runs (8 atoms): from 10 s (75 k-points, bands at 10 k-points) to 20 s (75 k-points, bands at 59 k-points) on 4 vCPUs (Intel Xeon), summing to 47 s.", "Our DFT code, HSE06 single point with band energies (8 atoms, 5×5×5 k-mesh, bands at 1 k-point): 72 s on 16 vCPUs (Intel Xeon).", "Our DFT code, r²SCAN DFPT Γ-point phonons, permittivity and Born charges with their ground state (8 atoms, 5×5×5 k-mesh, further k-points of its own for the field's response): 17 s on 16 vCPUs (AMD EPYC).", "pydefect, finite-size charge corrections, 53 runs: 2 to 3 s each on 4 vCPUs, summing to 1.9 min.", "Its runs, timed or not, include those on the perfect crystal, and any on an element, but not those behind its hull of competing phases."]}}